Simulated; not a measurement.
{"formula": "C6H9N3O5", "space_group": "P-1", "property": "band gap", "method": {"name": "HSE06, without phonons or spin–orbit coupling, but for the values that name the coupling", "program": "dft", "known_error": ""}, "notes": ["Coordinates of k are in the reciprocal axes of the conventional cell."], "structure": {"cell": {"a": 6.065, "b": 6.289, "c": 11.03, "alpha": 74.81, "beta": 84.09, "gamma": 86.87}, "sites": [["C", "2i", 0.1689, 0.278, 0.3532], ["C", "2i", 0.1829, 0.5061, 0.3332], ["C", "2i", 0.1889, 0.1994, 0.2478], ["C", "2i", 0.229, 0.5618, 0.1194], ["C", "2i", 0.2851, 0.2877, 0.8299], ["C", "2i", 0.321, 0.1847, 0.7163], ["H", "2i", 0.1459, 0.1688, 0.4467], ["H", "2i", 0.1723, 0.5777, 0.4134], ["H", "2i", 0.1837, 0.0267, 0.2485], ["H", "2i", 0.2384, 0.2769, 0.0529], ["H", "2i", 0.2633, 0.8576, 0.9884], ["H", "2i", 0.2664, 0.6249, 0.9275], ["H", "2i", 0.31, 0.6436, 0.6239], ["H", "2i", 0.3398, 0.9098, 0.6675], ["H", "2i", 0.4609, 0.7729, 0.5092], ["O", "2i", 0.2673, 0.1588, 0.9382], ["O", "2i", 0.2779, 0.4933, 0.8017], ["O", "2i", 0.3239, 0.9702, 0.7466], ["O", "2i", 0.3295, 0.7901, 0.5655], ["O", "2i", 0.3446, 0.3021, 0.6082], ["N", "2i", 0.2105, 0.6468, 0.2205], ["N", "2i", 0.22, 0.3402, 0.1335], ["N", "2i", 0.2574, 0.6904, 0.004]], "relaxed_in": "r²SCAN+rVV10", "starting_structure": "a measured one from the Crystallography Open Database"}, "values": {"band_gap_eV": 3.97, "gap_type": "direct", "valence_top_at": "zone-boundary point k = (0, 0.5, 0)", "conduction_bottom_at": "zone-boundary point k = (0, 0.5, 0)", "least_direct_gap_eV": 3.97, "band_gap_with_spin_orbit_eV": 3.97}, "ground_state": {"method": "r²SCAN+rVV10", "program": "dft", "energy_above_hull_meV_per_atom": 147, "band_gap_eV": 3.08, "magnetic_order": "none"}, "notes_on_the_results": {"notes": ["Spin–orbit coupling doesn't change the gap in r²SCAN on this structure, and so is taken not to change HSE06's.", "The remaining notes are on the crystal's structure and ground state.", "Its volume ends 5% smaller than in the measured structure from which it began. The calculation leaves out thermal and zero-point expansion."]}, "run_times": {"this_property": ["HSE06 single point with band energies (46 atoms, 18 k-points, bands at 6 k-points): 19 s on 16 vCPUs (AMD EPYC).", "r²SCAN single point, 2 runs (46 atoms): 5 s (24 k-points) and 8 s (108 k-points) on 16 vCPUs (AMD EPYC).", "r²SCAN single point with band energies, 3 runs (46 atoms, 24 k-points): from 7 s (bands at 30 k-points) to 13 s (bands at 124 k-points) on 16 vCPUs, summing to 32 s.", "r²SCAN+SOC single point with band energies (46 atoms, 24 k-points, with a search for the band edges over many further k-points): 19 s on 16 vCPUs (AMD EPYC).", "Together these used 22 vCPU-minutes.", "Of these, the runs added for a study of the band edges with spin–orbit coupling (methods run: r²SCAN, r²SCAN+SOC) used 17 vCPU-minutes.", "A calculation may also rest on runs that weren't added for it."]}}